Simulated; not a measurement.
{"stack_from_the_bottom_up": "Ir(111) | CuAl(010)", "subject": "The electrical resistance and the adhesion of a clean, sharp join of two conductors, as at the floor of a via in a chip's wiring.", "series": ["Sharp joins with Ir(111) (what changes is the other conductor, and with it the match of the lattices)", "Sharp joins with CuAl(010) (what changes is the other conductor, and with it the match of the lattices)"], "method": {"structure": "Plane-wave PAW r²SCAN in our DFT code, at 0 K, with a smooth cutoff centred on 570 eV and no spin–orbit coupling. The slab has 207 atoms and 135 Å², with vacuum beyond it and a dipole correction. Its crystals share one plane lattice, at which each bulk was relaxed along the normal. Each lead's outer planes keep that bulk's spacing, and the upper ones move as one block. The rest was relaxed with 8 k-points in the plane and 0.2 eV of Gaussian smearing, without spin.", "search": "The learned potentials PET-MAD-XS and PET-MAD proposed forms, in 585 relaxations and short anneals. Those varied each crystal's translation and twin, and the number of each lead's atoms at its face (by whole formula units), which come from or go to its bulk. 2 of 2 independent searches ended within 0.01 J/m² of PET-MAD's lowest. r²SCAN relaxed 8 forms, and the lowest that kept both leads' crystals whole is given. The faces, their terminations and orientation, and the repeat were chosen, and not searched. The interfaces were kept sharp, so mixing and reaction weren't tried.", "resistance": "Landauer transmission at zero bias between two semi-infinite perfect crystals, from plane-wave PAW DFT in our DFT code, in r²SCAN, PBEsol, LAK (the meta-GGA of Lebeda, Aschebrock and Kümmel) and PBEsol+SOC (with spin–orbit coupling), all on one structure. The junction's potential comes from a slab of 412 atoms, with about 15 Å or more of each crystal, k-points that span 38 Å or more, a Gaussian smearing of 0.1 eV and no search for lower electronic states. Each crystal's potential comes from a bulk run of its own. The plane waves fade out smoothly around 570 eV in r²SCAN, 360 eV in PBEsol, 570 eV in LAK and 360 eV in PBEsol+SOC. The conductance per area, G, is averaged over the electrons' energies at 300 K, with the atoms at rest, and is summed over 34 inequivalent k-points in r²SCAN, on a fixed mesh of 8×8. With G₁ and G₂ the perfect crystals' ballistic conductances, the specific resistance is 1/G − (1/G₁ + 1/G₂)/2, a formula that takes the arriving electrons' directions to be randomised. 1 fΩ m² is 10⁻¹⁵ Ω m².", "adhesion": "The work of adhesion parts two materials. A bare lead is left with a perfect, pure face, for which any atoms come from or go to its bulk. Each half keeps the stack's plane lattice, and was shaken and relaxed by r²SCAN, with no search for reconstructions. The energies are single points with 14 k-points and 0.15 eV of smearing, extrapolated to none, each with a search for lower electronic states, which tries other magnetic orders in r²SCAN only. PBEsol and RPBE use r²SCAN's structures, scaled evenly to their own mean volume of the two leads."}, "checks_and_errors": {"resistance": "This method missed its lab check. On sharp joins of 27 pairs of elemental metals, the main method differed from the resistances measured in cold, mostly sputtered multilayers by a factor of 1.8 on average, with 16 too high, and several off by over threefold. A magnet counted by a quarter of the sum of its two spins' resistances. Without the 4 pairs that mix most in those samples the mean factor was 1.6. Where two pairs' measurements differ by over 75%, it ordered them rightly 83% of the time. Through a layer of h-BN it was many orders of magnitude under the one measurement, whose transferred sheet may not have been in clean contact. We found no usable measurement for a conducting liner, a residue or a compound's join. As a second code, SIESTA with TBtrans repeated 88 of our smaller junctions in PBEsol, on the same structures and by the same formula. Of those, 53 had a liner or residue, and 81 were drawn at random. It gave no result on 2 more. It hadn't finished 2 more. Our DFT code's whole resistance differed from SIESTA's by a median 1.9%, and by at most 17%.", "adhesion": "Works of adhesion missed our lab check, on 12 similar pairs, nearly all with Cu. Clean cells at 0 K differed from the measurements, most of which were made hot, by 99% of their size on average (10 too high).", "our_tests_of_these_stacks": "In 12 stacks, longer leads with refined k-points moved the resistance by under 4%, but by 9% through graphene. In eight, denser k-points moved the work by under 1%. Relaxing 4 Å more of each lead moved the work by up to 3%, and the resistance by up to 4% in six joins and by 5, 9 and 21% through three crystalline films. In 12 joins drawn at random, a search of twice the effort from another seed found a form over 0.01 J/m² lower once, by 0.02 J/m². Another orientation can change both values far more. ", "limits": "A real join is often rough, mixed or contaminated. A small repeat has no widely spaced misfit dislocations, and fixes the crystals' orientation and strain."}, "layers_in_r²SCAN": {"lower Ir": {"crystal": "fcc", "surface_cells": 21, "principal_strains_in_the_plane_percent": [1.6, -1.5], "strain_along_the_normal_percent": 0.0}, "upper CuAl": {"crystal": "space group C2/m", "axes_of_its_indices_A": [12.0, 4.1, 6.9], "surface_cells": 2, "principal_strains_in_the_plane_percent": [1.5, -1.6], "strain_along_the_normal_percent": 0.0, "least_angle_between_its_closest_rows_and_those_of_the_crystal_below_deg": 3}, "atoms_added_to_the_lower_and_the_upper_lead's_perfect_face": [0, 2]}, "resistance": {"by_method": {"r²SCAN": {"specific_resistance_fOhm_m2": 1.38, "conductance_per_fOhm_m2": 0.4099, "perfect_crystal's_ballistic_conductance_per_fOhm_m2": {"lower Ir": 1.9, "upper CuAl": 0.631}, "percent_of_channels_reflected": {"lower Ir": 78.4, "upper CuAl": 35.1}, "percent_that_must_reflect_for_want_of_a_channel_at_the_same_wavevector_of_this_cell": {"lower Ir": 67.0, "upper CuAl": 0.0}, "change_in_the_resistance_on_every_other_k_point_percent": -1.8}, "PBEsol": {"specific_resistance_fOhm_m2": 1.35, "conductance_per_fOhm_m2": 0.4191, "perfect_crystal's_ballistic_conductance_per_fOhm_m2": {"lower Ir": 1.91, "upper CuAl": 0.643}, "percent_of_channels_reflected": {"lower Ir": 78.1, "upper CuAl": 34.8}, "percent_that_must_reflect_for_want_of_a_channel_at_the_same_wavevector_of_this_cell": {"lower Ir": 67.0, "upper CuAl": 0.0}, "change_in_the_resistance_on_every_other_k_point_percent": -0.3}, "LAK": {"specific_resistance_fOhm_m2": 1.43, "conductance_per_fOhm_m2": 0.4008, "perfect_crystal's_ballistic_conductance_per_fOhm_m2": {"lower Ir": 1.86, "upper CuAl": 0.628}, "percent_of_channels_reflected": {"lower Ir": 78.5, "upper CuAl": 36.2}, "percent_that_must_reflect_for_want_of_a_channel_at_the_same_wavevector_of_this_cell": {"lower Ir": 66.0, "upper CuAl": 0.0}, "change_in_the_resistance_on_every_other_k_point_percent": -2.3}, "PBEsol+SOC": {"specific_resistance_fOhm_m2": 1.35, "conductance_per_fOhm_m2": 0.4165, "perfect_crystal's_ballistic_conductance_per_fOhm_m2": {"lower Ir": 1.81, "upper CuAl": 0.643}, "percent_of_channels_reflected": {"lower Ir": 77.0, "upper CuAl": 35.2}, "percent_that_must_reflect_for_want_of_a_channel_at_the_same_wavevector_of_this_cell": {"lower Ir": 65.0, "upper CuAl": 0.0}, "change_in_the_resistance_on_every_other_k_point_percent": -0.8}}, "range_across_methods_as_percent_of_their_mean": 6.0, "what_it_adds_to_a_via_of_10_by_10_nm_in_r²SCAN_ohm": 13.8, "specific_resistance_if_the_join_scattered_every_electron_at_random_from_r²SCAN's_leads_fOhm_m2": 1.06}, "adhesion": {"lower Ir | upper CuAl": {"work_of_adhesion_J_m2": {"r²SCAN": 4.23, "PBEsol": 4.35, "RPBE": 3.5}, "work_functions_of_the_parted_faces_in_r²SCAN_eV": {"lower half": 5.56, "upper half": 4.74}}}, "other_low_forms": [{"r²SCAN_energy_over_the_given_form_J_m2": 0.015, "atoms_added_to_the_lower_and_the_upper_lead's_perfect_face": [0, 4], "r²SCAN_specific_resistance_fOhm_m2": 1.49}], "with_copper_for_comparison": {"Cu(111) | Ir(111)": {"specific_resistance_fOhm_m2": {"r²SCAN": 0.486, "PBEsol": 0.488, "LAK": 0.503, "PBEsol+SOC": 0.496}, "work_of_adhesion_J_m2": {"r²SCAN": 3.39, "PBEsol": 3.57, "RPBE": 2.62}}}, "bonds_and_charges_in_r²SCAN": {"lower Ir | upper CuAl": {"spacing_of_the_two_first_layers_A": 2.09, "their_ranges_of_heights_A": [0.2, 0.29], "pairs_of_the_two_materials": {"Ir-Al": {"shortest_A": 2.46, "within_3.14_A": {"per_nm2": 24.5, "mean_A": 2.55}}, "Ir-Cu": {"shortest_A": 2.56, "within_3.28_A": {"per_nm2": 22.3, "mean_A": 2.7}}}, "atoms_at_the_interface": {"lower Ir": {"Ir": {"atoms": 21}}, "upper CuAl": {"Al": {"atoms": 11}, "Cu": {"atoms": 10}}}}, "the leads' deeper relaxed planes": {"lower Ir": {"Ir": {"atoms": 42}}, "upper CuAl": {"Cu": {"atoms": 21}, "Al": {"atoms": 20}}}}, "structure": {"about": "The relaxed slab. Its first 42 atoms and its next 40 are perfect crystal, which the lower and the upper lead continue.", "cell_A": [[11.9129, 0.0, 0.0], [-3.7826, 11.2943, 0.0], [0.0, 0.0, 33.0]], "atoms_A": [["Ir", 9.207, 5.698, 8.719], ["Ir", -2.472, 8.387, 8.719], ["Ir", -2.238, 11.076, 8.719], ["Ir", 1.779, 2.471, 8.719], ["Ir", 2.013, 5.16, 8.719], ["Ir", 2.247, 7.849, 8.719], ["Ir", 2.48, 10.538, 8.719], ["Ir", 6.497, 1.933, 8.719], ["Ir", 6.731, 4.622, 8.719], ["Ir", 6.965, 7.311, 8.719], ["Ir", 7.199, 10.0, 8.719], ["Ir", 11.215, 1.395, 8.719], ["Ir", -0.464, 4.084, 8.719], ["Ir", -0.23, 6.773, 8.719], ["Ir", 0.004, 9.463, 8.719], ["Ir", 4.021, 0.857, 8.719], ["Ir", 4.255, 3.546, 8.719], ["Ir", 4.489, 6.236, 8.719], ["Ir", 4.723, 8.925, 8.719], ["Ir", 8.739, 0.32, 8.719], ["Ir", 8.973, 3.009, 8.719], ["Ir", 8.531, 7.122, 6.5], ["Ir", -3.148, 9.811, 6.5], ["Ir", 0.868, 1.206, 6.5], ["Ir", 1.102, 3.895, 6.5], ["Ir", 1.336, 6.584, 6.5], ["Ir", 1.57, 9.274, 6.5], ["Ir", 5.587, 0.668, 6.5], ["Ir", 5.821, 3.357, 6.5], ["Ir", 6.055, 6.047, 6.5], ["Ir", 6.288, 8.736, 6.5], ["Ir", 10.305, 0.13, 6.5], ["Ir", 10.539, 2.82, 6.5], ["Ir", -1.14, 5.509, 6.5], ["Ir", -0.906, 8.198, 6.5], ["Ir", -0.672, 10.887, 6.5], ["Ir", 3.344, 2.282, 6.5], ["Ir", 3.578, 4.971, 6.5], ["Ir", 3.812, 7.66, 6.5], ["Ir", 4.046, 10.349, 6.5], ["Ir", 8.063, 1.744, 6.5], ["Ir", 8.297, 4.433, 6.5], ["Al", 6.324, 7.379, 23.67], ["Al", 2.259, 1.732, 23.67], ["Al", -1.641, 7.171, 23.67], ["Al", 6.207, 1.524, 23.67], ["Al", 2.376, 7.587, 23.67], ["Al", 10.224, 1.94, 23.67], ["Al", -2.115, 10.208, 23.67], ["Al", 5.733, 4.561, 23.67], ["Al", 2.85, 4.55, 23.67], ["Al", 6.915, 10.197, 23.67], ["Cu", 10.248, 4.555, 23.67], ["Cu", 2.4, 10.202, 23.67], ["Cu", 8.172, 5.915, 23.67], ["Cu", 4.107, 0.268, 23.67], ["Cu", 4.476, 8.843, 23.67], ["Cu", 0.411, 3.196, 23.67], ["Cu", 0.166, 8.924, 23.67], ["Cu", 8.014, 3.277, 23.67], ["Cu", 0.569, 5.834, 23.67], ["Cu", 8.417, 0.187, 23.67], ["Al", 0.368, 7.379, 25.702], ["Al", 8.215, 1.732, 25.702], ["Al", 4.315, 7.171, 25.702], ["Al", 0.25, 1.524, 25.702], ["Al", 8.333, 7.587, 25.702], ["Al", 4.268, 1.94, 25.702], ["Al", 3.842, 10.208, 25.702], ["Al", -0.224, 4.561, 25.702], ["Al", 8.807, 4.55, 25.702], ["Al", 0.959, 10.197, 25.702], ["Cu", 4.291, 4.555, 25.702], ["Cu", 8.357, 10.202, 25.702], ["Cu", 2.216, 5.915, 25.702], ["Cu", 10.064, 0.268, 25.702], ["Cu", -1.481, 8.843, 25.702], ["Cu", 6.367, 3.196, 25.702], ["Cu", 6.123, 8.924, 25.702], ["Cu", 2.058, 3.277, 25.702], ["Cu", 6.525, 5.834, 25.702], ["Cu", 2.46, 0.187, 25.702], ["Ir", 11.249, 1.407, 15.349], ["Ir", -0.407, 4.133, 15.371], ["Ir", -0.216, 6.844, 15.417], ["Ir", -0.041, 9.505, 15.348], ["Ir", 4.035, 0.858, 15.348], ["Ir", 4.3, 3.566, 15.326], ["Ir", 4.533, 6.217, 15.334], ["Ir", 4.76, 8.939, 15.371], ["Ir", 8.757, 0.34, 15.375], ["Ir", 9.001, 3.036, 15.454], ["Ir", 9.216, 5.75, 15.454], ["Ir", -2.472, 8.434, 15.361], ["Ir", -2.219, 11.149, 15.319], ["Ir", 1.791, 2.502, 15.34], ["Ir", 2.078, 5.148, 15.319], ["Ir", 2.274, 7.871, 15.516], ["Ir", 2.466, 10.572, 15.379], ["Ir", 6.491, 1.949, 15.335], ["Ir", 6.736, 4.64, 15.348], ["Ir", 6.945, 7.349, 15.361], ["Ir", 7.162, 10.054, 15.32], ["Ir", 10.558, 2.86, 13.144], ["Ir", -1.121, 5.549, 13.154], ["Ir", -0.886, 8.226, 13.129], ["Ir", -0.652, 10.917, 13.113], ["Ir", 3.365, 2.309, 13.132], ["Ir", 3.605, 5.005, 13.11], ["Ir", 3.828, 7.693, 13.147], ["Ir", 4.053, 10.375, 13.138], ["Ir", 8.082, 1.775, 13.142], ["Ir", 8.324, 4.465, 13.156], ["Ir", 8.547, 7.158, 13.145], ["Ir", -3.135, 9.852, 13.131], ["Ir", 0.881, 1.247, 13.116], ["Ir", 1.128, 3.93, 13.119], ["Ir", 1.36, 6.618, 13.16], ["Ir", 1.587, 9.297, 13.151], ["Ir", 5.607, 0.694, 13.124], ["Ir", 5.856, 3.382, 13.121], ["Ir", 6.09, 6.077, 13.123], ["Ir", 6.312, 8.766, 13.118], ["Ir", 10.315, 0.175, 13.117], ["Ir", 9.883, 4.277, 10.932], ["Ir", -1.8, 6.963, 10.924], ["Ir", -1.567, 9.656, 10.912], ["Ir", 2.452, 1.05, 10.908], ["Ir", 2.694, 3.736, 10.91], ["Ir", 2.921, 6.428, 10.921], ["Ir", 3.151, 9.112, 10.928], ["Ir", 7.172, 0.505, 10.918], ["Ir", 7.411, 3.198, 10.918], ["Ir", 7.645, 5.886, 10.917], ["Ir", 7.875, 8.58, 10.916], ["Ir", 8.104, 11.27, 10.911], ["Ir", 0.21, 2.666, 10.911], ["Ir", 0.446, 5.354, 10.923], ["Ir", 0.678, 8.037, 10.926], ["Ir", 0.91, 10.725, 10.913], ["Ir", 4.929, 2.122, 10.915], ["Ir", 5.174, 4.812, 10.909], ["Ir", 5.397, 7.502, 10.915], ["Ir", 5.624, 10.192, 10.914], ["Ir", 9.643, 1.592, 10.919], ["Al", 1.526, 6.438, 17.382], ["Al", 8.041, 1.735, 17.396], ["Al", 4.055, 7.547, 17.379], ["Al", -3.273, 10.06, 17.296], ["Al", 8.457, 7.254, 17.427], ["Al", 3.467, 2.3, 17.373], ["Al", 4.056, 10.323, 17.378], ["Al", 10.767, 2.888, 17.371], ["Al", 8.289, 4.471, 17.417], ["Al", 1.34, 9.359, 17.391], ["Cu", 3.919, 4.834, 17.518], ["Cu", -0.852, 11.041, 17.549], ["Cu", 4.183, 6.29, 19.507], ["Cu", 10.255, 0.296, 17.574], ["Cu", -1.184, 8.463, 17.587], ["Cu", 5.958, 3.211, 17.526], ["Cu", 6.316, 8.872, 17.532], ["Cu", 1.323, 3.926, 17.502], ["Cu", 6.18, 5.992, 17.554], ["Cu", 0.847, 1.342, 17.571], ["Al", 6.423, 7.439, 19.583], ["Al", 2.172, 1.632, 19.649], ["Al", -1.652, 7.132, 19.709], ["Al", 6.152, 1.615, 19.668], ["Al", 2.26, 7.754, 19.727], ["Al", 10.259, 1.839, 19.76], ["Al", -2.036, 10.154, 19.615], ["Al", 5.817, 4.497, 19.559], ["Al", 2.656, 4.354, 19.555], ["Al", 6.97, 10.191, 19.569], ["Cu", 10.186, 4.439, 19.495], ["Cu", 2.439, 10.303, 19.486], ["Cu", 8.147, 5.828, 19.584], ["Cu", 4.12, 0.293, 19.654], ["Cu", 4.517, 8.917, 19.529], ["Cu", 0.354, 3.135, 19.637], ["Cu", 0.159, 8.988, 19.597], ["Cu", 8.024, 3.179, 19.57], ["Cu", 0.494, 5.77, 19.527], ["Cu", 8.433, 0.262, 19.518], ["Al", 0.353, 7.35, 21.635], ["Al", 8.194, 1.713, 21.645], ["Al", 4.327, 7.221, 21.768], ["Al", 0.273, 1.487, 21.707], ["Al", 8.324, 7.555, 21.66], ["Al", 4.223, 1.975, 21.65], ["Al", 3.858, 10.231, 21.597], ["Al", -0.252, 4.567, 21.611], ["Al", 8.796, 4.511, 21.62], ["Al", 0.998, 10.174, 21.627], ["Cu", 4.277, 4.588, 21.584], ["Cu", 8.374, 10.179, 21.616], ["Cu", 2.216, 5.911, 21.574], ["Cu", 10.061, 0.229, 21.645], ["Cu", -1.478, 8.82, 21.656], ["Cu", 6.352, 3.214, 21.644], ["Cu", 6.147, 8.937, 21.618], ["Cu", 2.036, 3.287, 21.667], ["Cu", 6.515, 5.822, 21.625], ["Cu", 2.48, 0.143, 21.65], ["Al", -1.039, 5.638, 17.402], ["Cu", 5.527, 0.617, 17.519]]}, "run_times": ["r²SCAN relaxation of a bulk crystal, in our DFT code (1 atoms): 6 s on 8 vCPUs (AMD EPYC).", "r²SCAN relaxation of a bulk crystal, in our DFT code (10 atoms): 399 s on 16 vCPUs (Intel Xeon Platinum 8375C).", "r²SCAN relaxation of the bulk crystals on their common plane lattice, in our DFT code (10 atoms): 439 s on 16 vCPUs (Intel Xeon).", "search for the stack's forms with the learned potentials PET-MAD-XS and PET-MAD, 2 runs (207 to 209 atoms): 1,532 to 3,574 s each on 16 vCPUs (AMD EPYC).", "r²SCAN relaxation of the stack, in our DFT code, 5 runs (205 to 209 atoms): 46 to 53 s each on one H100.", "r²SCAN single point of a strained bulk crystal, in our DFT code, in which at least one calculation stopped for want of memory, 2 runs: 127 to 349 s each on 16 vCPUs (AMD EPYC, Intel Xeon).", "r²SCAN single point of a strained bulk crystal, in our DFT code (10 atoms): 32 s on one H100.", "r²SCAN relaxation of the stack, in our DFT code, 3 runs (206 to 209 atoms): 862 to 1,408 s each on 32 vCPUs (Intel Xeon).", "r²SCAN single point of a strained bulk crystal, in our DFT code (1 atoms): 113 s on 16 vCPUs (Intel Xeon).", "r²SCAN single point, in our DFT code, 3 runs (105 to 209 atoms): 78 to 144 s each on one H100.", "r²SCAN relaxation of one of the parted halves, in our DFT code, 2 runs (100 to 105 atoms): 171 to 242 s each on 16 vCPUs (AMD EPYC).", "r²SCAN single point, in our DFT code, in which at least one calculation stopped for want of memory: 1,154 s on 16 vCPUs (Intel Xeon).", "PBEsol relaxation of a bulk crystal, in our DFT code (1 atoms): 5 s on 8 vCPUs (AMD EPYC).", "PBEsol relaxation of a bulk crystal, in our DFT code (10 atoms): 259 s on 16 vCPUs (Intel Xeon).", "PBEsol single point, in our DFT code, in which at least one calculation stopped for want of memory: 250 s on 16 vCPUs (AMD EPYC).", "PBEsol single point, in our DFT code, 2 runs (105 to 207 atoms): 44 to 72 s each on one H100.", "RPBE relaxation of a bulk crystal, in our DFT code (1 atoms): 5 s on 8 vCPUs (AMD EPYC).", "RPBE relaxation of a bulk crystal, in our DFT code (10 atoms): 277 s on 16 vCPUs (Intel Xeon).", "RPBE single point, in our DFT code, in which at least one calculation stopped for want of memory: 274 s on 16 vCPUs (AMD EPYC).", "RPBE single point, in our DFT code, 2 runs (105 to 207 atoms): 42 to 74 s each on one H100.", "r²SCAN single point, in our DFT code (100 atoms): 2,581 s on 16 vCPUs (Intel Xeon).", "PBEsol single point, in our DFT code (100 atoms): 1,631 s on 16 vCPUs (AMD EPYC).", "RPBE single point, in our DFT code (100 atoms): 1,793 s on 16 vCPUs (AMD EPYC).", "PBEsol single point of a strained bulk crystal, in our DFT code, in which at least one calculation stopped for want of memory, 2 runs: 217 to 266 s each on 16 vCPUs (AMD EPYC, Intel Xeon).", "PBEsol single point of a strained bulk crystal, in our DFT code (10 atoms): 24 s on one H100.", "RPBE single point of a strained bulk crystal, in our DFT code, in which at least one calculation stopped for want of memory, 2 runs: 262 to 337 s each on 16 vCPUs (AMD EPYC, Intel Xeon).", "RPBE single point of a strained bulk crystal, in our DFT code (10 atoms): 26 s on one H100.", "r²SCAN transmission in our DFT code, 2 runs (412 to 414 atoms): 464 to 488 s each on one H100.", "PBEsol transmission in our DFT code (412 atoms): 203 s on one H100.", "LAK transmission in our DFT code (412 atoms): 491 s on one H100.", "PBEsol+SOC transmission in our DFT code (412 atoms): 3,403 s on one H100."]}